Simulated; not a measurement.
{"step": "CH3CH(CH3)NH* → CH3CH(CH3)N* + H*", "face": "NiSi(111)", "about": "Part of a network of reactions for the thermal atomic layer deposition of NiSi on itself. The slab was cut from the crystal at rev-vdW-DF2's lattice (a = 5.156, b = 3.364, c = 5.600 Å), and is 8.2 Å thick, with its lowest 57% of atoms held and Ni and Si outermost. In rev-vdW-DF2 it had the lowest surface energy, by only 1 to 3%, of 39 endings of 9 low-index faces that aren't polar, each in its smallest cell, at chemical potentials midway between those of the film's equilibria with its two neighbouring solids. In rev-vdW-DF2's tests of this slab with Cl, CO and an adatom, a finer k-mesh than the energies' moved an energy of adsorption by up to 0.01 eV (0.8%), a wider cell (where the site was the same) by 0.009 eV (0.7%), and more held layers by 0.03 eV (2.3%), where the percentages are of those energies' mean size.", "method": "Plane-wave PAW DFT in our DFT code. rev-vdW-DF2 made the structures and vibrations, from starts that learned potentials proposed, and r²SCAN+rVV10, optB88-vdW and RPBE are single points on those structures. optB88-vdW is close kin to rev-vdW-DF2, so their agreement shows little, and RPBE has no dispersion, so it binds large fragments too weakly. A star marks what is adsorbed. Each fragment is alone in its cell on a clean face, where a film that grows is crowded and rough. Energies are electronic, with no zero-point energy unless they say so. The slab is Ni42Si48, with its lowest 51 atoms held, in a cell of 1.16 nm² by 25 Å, with a dipole correction. Its k-mesh is 2×2 shifted for structures and 3×3 shifted for energies, which are extrapolated from a Gaussian smearing of 0.2 eV. Each energy had a search for lower electronic states. rev-vdW-DF2's also tested for a magnet, and the other methods have spin only where it found one. Wavenumbers are with the slab held still, so by the reduced mass the stretch of a bond to one of its atoms is too low, by up to about half where that atom is much the lighter. Reactants and products are each at their lowest found, and apart, from runs that aren't among those timed here. Atoms count as bonded within 1.22 times the sum of their covalent radii plus 0.1 Å, and hollows of different stacking aren't told apart.", "search": "The learned potential PET-MAD began 18 scans and 40 guesses with the bonds half made, and refined the lowest, which it also tried at 24 other places. Another learned potential climbed from 32 copies of the lowest tops. DFT tried 3 of the lowest paths, and a lower one may exist. Moves between sites and conformers are taken to be faster than the step. One calculator jumped between all these structures, which is the likely cause of any warning on its trajectory's energy.", "known_errors": ["Against 15 barriers of small molecules on Ru, Rh, Ir and NiAl, derived from measurements (three are those of functionals that match molecular beams, one of them RPBE), the mean absolute error was 0.41 eV (46% of the mean size) in rev-vdW-DF2, 0.50 (55%) in r²SCAN+rVV10, 0.35 (39%) in optB88-vdW and 0.16 (18%) in RPBE. On average rev-vdW-DF2 put the 7 from the gas 0.56 eV (77%) too low, the 5 splittings on the surface 0.29 eV (31%) too low and the 3 recombinations 0.28 eV (22%) too high. In rev-vdW-DF2, 29 differences between them of over 0.2 eV (0.87 on average) were 58% off, and 86% had the right sign. So rev-vdW-DF2 missed our pass mark (0.2 eV and 25%, with differences under 50% off and 85% right in sign). RPBE met it. Trends between faces are barely tested. No measured case had a halogen, a precursor or a large ligand, or was on Mo or a silicide.", "A random 162 steps were searched again on PET-MAD alone, about three times as hard and from another seed. In rev-vdW-DF2 its top was over 0.1 eV lower (about 14% of a typical barrier) in 24, and that much higher in 11. Only 10 of the lower ones were converged saddles that lead to the products, and those were at most 0.5 eV lower.", "As a test of the program alone, VASP made r²SCAN+rVV10 single points on the same structures for 1099 steps of smaller fragments without spin. Its barriers differed from our DFT code's by a mean 0.004 eV (0.6% of their mean size), and by at most 0.03."], "outcome": "The top is a saddle that was converged on DFT's forces, with a negative curvature along its mode. DFT relaxations from its two sides gave the structures before and after it. Those could stop at 0.05 eV/Å, so either may be a shelf and no true minimum.", "top_above_the_reactants_eV": {"rev-vdW-DF2": 0.72, "r²SCAN+rVV10": 0.77, "optB88-vdW": 0.73, "RPBE": 0.95, "range": "0.23 eV, 29% of their mean size (0.05 eV without RPBE)"}, "reaction_energy_eV": {"rev-vdW-DF2": -0.3, "r²SCAN+rVV10": -0.37, "optB88-vdW": -0.36, "RPBE": -0.08, "range": "0.29 eV, 105% of their mean size (0.07 eV without RPBE)", "signs": "agree"}, "rates": {"about": "By transition-state theory, at kT/h over the highest in free energy of the top and the two sides, with no tunnelling, diffusion or count of equivalent paths. Where two fragments meet, a constant is per site, and is to be multiplied by both coverages. The adsorbate's atoms vibrate harmonically on a rigid slab, with imaginary modes and those under 50 cm⁻¹ raised to that, which understates the entropy of what is loosely bound.", "°C": [200, 300, 400], "forward": {"rev-vdW-DF2_zero_point_change_to_the_top_eV": -0.18, "rev-vdW-DF2_prefactor_over_the_top_at_300_°C_per_s": "2.3e+12", "log10_rate_constant_per_s": {"rev-vdW-DF2": [6.6, 7.6, 8.4], "r²SCAN+rVV10": [6.0, 7.2, 8.0], "optB88-vdW": [6.5, 7.6, 8.3], "RPBE": [4.1, 5.6, 6.7], "range": [2.5, 2.0, 1.7], "range_without_RPBE": [0.6, 0.4, 0.4]}}, "backward": {"rev-vdW-DF2_zero_point_change_to_the_top_eV": -0.06, "rev-vdW-DF2_prefactor_over_the_top_at_300_°C_per_s": "7.2e+12", "log10_rate_constant_per_s": {"rev-vdW-DF2": [2.6, 4.4, 5.7], "r²SCAN+rVV10": [1.3, 3.4, 4.8], "optB88-vdW": [1.9, 3.9, 5.2], "RPBE": [2.5, 4.3, 5.6], "range": [1.3, 1.0, 0.9], "range_without_RPBE": [1.3, 1.0, 0.9]}}}, "in_rev-vdW-DF2": {"apart": {"CH3CH(CH3)NH*": "N to 1 Si", "CH3CH(CH3)N*": "N to 2 Si", "H*": "H to 1 Si"}, "along_the_path": {"before": {"eV_against_the_top_on_the_structures_mesh": -0.71, "parting_N11–H12_Å": 1.04, "bonded": "N to 2 Si"}, "top": {"eV_against_the_top_on_the_structures_mesh": 0.0, "parting_N11–H12_Å": 1.48, "bonded": "N to 2 Si; H to 1 Si"}, "after": {"eV_against_the_top_on_the_structures_mesh": -1.01, "parting_N11–H12_Å": 2.96, "bonded": "N to 2 Si; H to 1 Si"}}, "at_the_top": {"bonds_to_the_slab_Å": {"N11–Si(s)": [1.83, 1.86], "H12–Si(s)": [1.74]}, "own_bonds_Å": {"C1–C5": 1.52, "C5–C7": 1.53, "C5–N11": 1.49}, "bader_charge_e": -1.27, "bader_charges_e": {"C1": 0.02, "C5": 0.32, "C7": 0.02, "N11": -1.65}, "work_function_eV": {"clean": 4.92, "with_it": 4.41}, "largest_move_of_a_slab_atom_Å": 0.17, "wavenumbers_cm-1": "1411i 50 72 90 227 231 255 259 352 408 562 604 831 845 902 932 938 1089 1121 1147 1253 1291 1301 1350 1370 1425 1431 1444 1448 2867 2932 2934 2996 2999 3012 3018", "structure_Å": "C1 0.00 0.00 2.99; H2 0.97 0.49 3.19; H3 -0.44 -0.30 3.95; H4 0.19 -0.91 2.40; C5 -0.95 0.95 2.26; H6 -1.90 0.41 2.05; C7 -1.26 2.19 3.08; H8 -1.96 2.86 2.54; H9 -1.73 1.91 4.04; H10 -0.34 2.76 3.29; N11 -0.36 1.34 0.95; H12 0.81 2.22 1.14; Si(s) -1.26 2.32 -0.31; Si(s) 0.48 0.20 -0.25; Si(s) 1.95 2.99 0.07"}}, "run_times": ["a search for a fragment's poses with the learned potential PET-MAD (102 atoms): 593 s on 16 vCPUs (AMD EPYC).", "a search for a step's saddles with the learned potential PET-MAD (102 atoms): 805 s on 16 vCPUs (AMD EPYC).", "rev-vdW-DF2 search for a saddle and its ends in our DFT code, with the learned potential PET-MAD choosing the steps (102 atoms): 1,424 s on 16 vCPUs (Intel Xeon).", "rev-vdW-DF2 relaxation of a slab in our DFT code (90 atoms): 40 s on 16 vCPUs (AMD EPYC).", "rev-vdW-DF2 single point on a slab in our DFT code, with a search for lower electronic states, 3 runs (90 to 102 atoms): 27 to 788 s each on 16 vCPUs (AMD EPYC, Intel Xeon).", "r²SCAN+rVV10 single point on a slab in our DFT code, with a search for lower electronic states, 2 runs (90 to 102 atoms): 126 to 276 s each on 16 vCPUs (AMD EPYC, Intel Xeon).", "optB88-vdW single point on a slab in our DFT code, with a search for lower electronic states, 2 runs (90 to 102 atoms): 44 to 49 s each on 16 vCPUs (AMD EPYC).", "RPBE single point on a slab in our DFT code, with a search for lower electronic states, 2 runs (90 to 102 atoms): 29 to 87 s each on 16 vCPUs (AMD EPYC, Intel Xeon).", "searches for saddles and their ends with a learned potential, and not DFT (102 atoms): 20 s on one shared H100.", "rev-vdW-DF2 force constants of an adsorbate by finite differences in our DFT code, 2 runs (102 atoms): 696 to 929 s each on 16 vCPUs (AMD EPYC, Intel Xeon)."]}